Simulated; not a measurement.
{"formula": "BeAl2O4", "space_group": "Pnma", "property": "relaxed structure and ground state", "method": {"name": "BEEF-vdW", "program": "VASP 6.6.1", "in_general": "The crystal is relaxed with density functional theory in VASP, a plane-wave PAW code, using BEEF-vdW, a nonlocal van der Waals functional that was trained on molecules, solids and surfaces, with spin. DFT starts from a learned potential's guess (PET-MAD or PET-OMat) where that lies near the starting structure, and from the starting structure too where the guess goes far. A few collinear magnetic orders are tried wherever a moment survives, and the relaxation keeps the starting symmetry unless such an order lowers it. All this is at 0 K, for perfectly ordered crystals, without zero-point energy, spin–orbit coupling or a Hubbard U. VASP gives the energies, forces and stresses, and our own optimiser moves the atoms and the cell, with the stress corrected for the finite cutoff."}, "values": {"volume_Å3_per_atom": 8.41, "density_g_per_cm3": 3.58, "formation_energy_eV_per_atom": -2.96, "band_gap_eV": 6.3, "least_direct_gap_eV": 6.3, "magnetic_order": "none"}, "structure": {"cell": {"a": 9.512, "b": 5.538, "c": 4.472}, "sites": [["Be", "4c", 0.0926, 0.25, 0.4332], ["Al", "4a", 0, 0, 0], ["Al", "4c", 0.2732, 0.25, 0.9943], ["O", "4c", 0.0905, 0.25, 0.788], ["O", "4c", 0.4335, 0.25, 0.241], ["O", "8d", 0.1629, 0.0157, 0.2574]], "relaxed_in": "BEEF-vdW", "starting_structure": "a measured one from the Crystallography Open Database", "before_relaxation": {"space_group": "Pnma", "cell": {"a": 9.396, "b": 5.471, "c": 4.424}, "sites": [["Be", "4c", 0.0929, 0.25, 0.4333], ["Al", "4a", 0, 0, 0], ["Al", "4c", 0.2731, 0.25, 0.9949], ["O", "4c", 0.0901, 0.25, 0.7874], ["O", "4c", 0.433, 0.25, 0.2422], ["O", "8d", 0.1631, 0.0154, 0.2568]]}}, "measured": ["Measured at 298 K: a = 9.396 Å, b = 5.471 Å and c = 4.424 Å (Hazen and Finger, Physics and Chemistry of Minerals, 1987; COD 9005861). The relaxed volume is 3.6% larger. In the measured cell, the relaxed fractional coordinates put every atom within 0.01 Å of its measured place."], "notes_on_the_results": {"notes": ["Relaxed BeAl₂O₄: space group Pnma, 28 atoms in the primitive cell, 8.41 Å³ per atom, 3.58 g/cm³", "Neighbours: Be has 4 O (1 at 1.59, 2 at 1.66 and 1 at 1.70 Å) [BeO₄ tetrahedron, angles 98 to 119°]. Al1 has 6 O (2 at 1.89, 2 at 1.91 and 2 at 1.93 Å) [AlO₆ octahedron, angles 83 to 97°]. Al2 has 6 O at 1.88 to 2.04 Å [AlO₆ octahedron, angles 79 to 101°]. O1 has 1 Be at 1.59 Å and 3 Al (2 at 1.89 and 1 at 1.97 Å). O2 has 1 Be at 1.70 Å and 3 Al (1 at 1.88 and 2 at 1.91 Å). O3 has 1 Be at 1.66 Å and 3 Al (1 at 1.91, 1 at 1.93 and 1 at 2.04 Å). The shortest Be–Al distance is 2.54 Å, Al–Al 2.77 Å and Be–Be 3.34 Å.", "Formation energy: −2.960 eV per atom, from hcp Be (space group P6_3/mmc), fcc Al (space group Fm-3m) and O₂ molecules.", "Magnetism: no moments survive from a start with parallel spins.", "Band gap (BEEF-vdW): 6.30 eV, direct, at Γ."]}, "run_times": {"this_calculation": ["VASP, BEEF-vdW single point, 2 runs (28 atoms): 1.7 min (24 k-points, spin-polarised, light settings) and 1.8 min (80 k-points) on 32 vCPUs.", "The learned potential PET-OMat, finite-difference Hessian to precondition DFT's relaxation (28 atoms): 9 s on 4 vCPUs (AMD EPYC).", "VASP, BEEF-vdW relaxation (28 atoms, 24 k-points, 3 steps): 96 s on 32 vCPUs (AMD EPYC).", "VASP, BEEF-vdW single point with band energies (28 atoms, 40 k-points, bands at 75 k-points): 4.8 min on 32 vCPUs (AMD EPYC).", "Together these used 5.3 vCPU-hours."]}}